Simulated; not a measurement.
{"formula": "Sc2Pt2Ag", "space_group": "P4/mbm", "property": "Bader charges", "method": {"name": "r²SCAN, with Bader's analysis of the density", "program": "our DFT code", "known_error": "In our tests on over 100 crystals, our DFT code's and VASP's mean charges of an element differed by 0.01 e in the median, and by about 0.3 e at most, in perchlorates, where our DFT code's match a calculation with all the electrons."}, "notes": ["A Bader charge is not an oxidation state: in a salt it's usually smaller, and in an alloy it also counts how the atoms share the space.", "Our own script averages the atoms' charges, and gives any maximum of the density on a bond between two like atoms of a non-metal or metalloid to those atoms.", "Electrons between the atoms, as in an electride, count as an atom's unless the density has a maximum there.", "The values leave out spin–orbit coupling."], "values": {"mean_charges_e": {"Sc": 1.68, "Pt": -1.54, "Ag": -0.29}, "mean_basin_volumes_Å3": {"Sc": 10.4, "Pt": 25.0, "Ag": 21.7}}, "structure": {"cell": {"a": 7.468, "c": 3.32}, "sites": [["Sc", "4g", 0.1627, 0.6627, 0], ["Pt", "4h", 0.3647, 0.8647, 0.5], ["Ag", "2b", 0, 0, 0.5]], "relaxed_in": "r²SCAN", "starting_structure": "a calculated one from the Alexandria database"}, "ground_state": {"method": "r²SCAN", "program": "our DFT code", "energy_above_hull_meV_per_atom": 54, "magnetic_order": "none"}, "run_times": {"this_property": ["Our DFT code, r²SCAN single point with Bader charges (10 atoms, 500 k-points): 31 s on 4 vCPUs (AMD EPYC)."]}}